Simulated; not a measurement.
{"series": "On NiCl₂(10-14), one Ni atom takes one Br after another", "what_changes": "their number", "about": "These values are gathered from the members' own records, and the series may have further members that aren't given here. A pair of members is compared in the methods that have both. The methods disagree on it if two put it in opposite orders, each by more than any stated margin, and it's otherwise too close to tell if one is within that margin. Signs are counted likewise. A percentage is null where the mean size is within the margin. Agreement between methods doesn't show that they're right.", "quantities": [{"quantity": "the energy to take up the last ligand from its acid, in eV", "methods_and_checks": ["A model of a step in thermal atomic layer etching. Materials and reagents are varied systematically, so this pair needn't be a known or workable etch. Each value is the energy of its equation's right side less the left, so a large positive one is a very unfavourable step. What isn't in square brackets is a gas. Each gas is the one written molecule, though some would condense or form dimers, as those of Al and Ga do strongly. Plane-wave PAW DFT, with no zero-point terms. Learned potentials proposed the structures, r²SCAN+rVV10 converged them, and any other method is a single point on those. RPBE has no dispersion term, so can put a state that dispersion binds, as it does a large adsorbed molecule, far too high. This sort missed our check against the temperatures at which chlorosilanes and TiCl₄ begin to etch fluoride powders, which tests only an order. Over 17 cases, the energy of an atom's whole removal from one flat face in r²SCAN+rVV10 put 28 of 38 like pairs (74%) in the measured order, where the mark was 75% and chance gives 50%. Those cases rest on seven slabs, and no other ligand or sort of surface was tested. With two or more ligands on the atom, one search alone can miss a far lower form. "], "members": [{"member": "1", "note": "[surface] + HBr → [Ni with 1 Br] + HCl.", "r²SCAN+rVV10": -0.14, "HSE06-D3(BJ)": -0.19, "rev-vdW-DF2": -0.17, "RPBE": -0.09, "ωB97M-V": -0.13}, {"member": "2", "note": "[Ni with 1 Br] + HBr → [Ni with 2 Br] + HCl.", "r²SCAN+rVV10": -0.13, "HSE06-D3(BJ)": -0.18, "rev-vdW-DF2": -0.15, "RPBE": -0.09, "ωB97M-V": -0.12}], "agreement": {"margin": 0.03, "all methods but RPBE": {"on_each_member's_sign": {"agree": 2, "disagree": 0}, "on_each_pair's_order": {"agree": 0, "disagree": 0, "too_close_to_tell": 1}}, "all methods": {"on_each_member's_sign": {"agree": 2, "disagree": 0}, "on_each_pair's_order": {"agree": 0, "disagree": 0, "too_close_to_tell": 1}}, "HSE06-D3(BJ) against r²SCAN+rVV10": {"on_each_member's_sign": {"agree": 2, "disagree": 0}, "on_each_pair's_order": {"agree": 0, "disagree": 0, "too_close_to_tell": 1}, "mean_difference": -0.05, "mean_absolute_difference_as_percent_of_the_mean_size": 37.0, "mean_absolute_difference_in_changes_between_members_as_percent_of_their_mean_size": null}, "rev-vdW-DF2 against r²SCAN+rVV10": {"on_each_member's_sign": {"agree": 2, "disagree": 0}, "on_each_pair's_order": {"agree": 0, "disagree": 0, "too_close_to_tell": 1}, "mean_difference": -0.025, "mean_absolute_difference_as_percent_of_the_mean_size": 18.5, "mean_absolute_difference_in_changes_between_members_as_percent_of_their_mean_size": null}, "ωB97M-V against r²SCAN+rVV10": {"on_each_member's_sign": {"agree": 2, "disagree": 0}, "on_each_pair's_order": {"agree": 0, "disagree": 0, "too_close_to_tell": 1}, "mean_difference": 0.01, "mean_absolute_difference_as_percent_of_the_mean_size": 7.4, "mean_absolute_difference_in_changes_between_members_as_percent_of_their_mean_size": null}, "RPBE against r²SCAN+rVV10": {"on_each_member's_sign": {"agree": 2, "disagree": 0}, "on_each_pair's_order": {"agree": 0, "disagree": 0, "too_close_to_tell": 1}, "mean_difference": 0.045, "mean_absolute_difference_as_percent_of_the_mean_size": 33.3, "mean_absolute_difference_in_changes_between_members_as_percent_of_their_mean_size": null}}}, {"quantity": "the energy for the atom to leave with its ligands, in eV", "methods_and_checks": ["A model of a step in thermal atomic layer etching. Materials and reagents are varied systematically, so this pair needn't be a known or workable etch. Each value is the energy of its equation's right side less the left, so a large positive one is a very unfavourable step. What isn't in square brackets is a gas. Each gas is the one written molecule, though some would condense or form dimers, as those of Al and Ga do strongly. Plane-wave PAW DFT, with no zero-point terms. Learned potentials proposed the structures, r²SCAN+rVV10 converged them, and any other method is a single point on those. RPBE has no dispersion term, so can put a state that dispersion binds, as it does a large adsorbed molecule, far too high. This sort missed our check against the temperatures at which chlorosilanes and TiCl₄ begin to etch fluoride powders, which tests only an order. Over 17 cases, the energy of an atom's whole removal from one flat face in r²SCAN+rVV10 put 28 of 38 like pairs (74%) in the measured order, where the mark was 75% and chance gives 50%. Those cases rest on seven slabs, and no other ligand or sort of surface was tested. With two or more ligands on the atom, one search alone can miss a far lower form. "], "members": [{"member": "1", "note": "[Ni with 1 Br] → [vacancy] + NiClBr.", "r²SCAN+rVV10": 3.41, "HSE06-D3(BJ)": 3.33, "rev-vdW-DF2": 2.75, "RPBE": 1.31, "ωB97M-V": 3.46}, {"member": "2", "note": "[Ni with 2 Br] → [vacancy] + NiBr₂.", "r²SCAN+rVV10": 3.38, "HSE06-D3(BJ)": 3.35, "rev-vdW-DF2": 2.75, "RPBE": 1.24, "ωB97M-V": 3.44}], "agreement": {"margin": 0.03, "all methods but RPBE": {"on_each_member's_sign": {"agree": 2, "disagree": 0}, "on_each_pair's_order": {"agree": 0, "disagree": 0, "too_close_to_tell": 1}}, "all methods": {"on_each_member's_sign": {"agree": 2, "disagree": 0}, "on_each_pair's_order": {"agree": 0, "disagree": 0, "too_close_to_tell": 1}}, "HSE06-D3(BJ) against r²SCAN+rVV10": {"on_each_member's_sign": {"agree": 2, "disagree": 0}, "on_each_pair's_order": {"agree": 0, "disagree": 0, "too_close_to_tell": 1}, "mean_difference": -0.055, "mean_absolute_difference_as_percent_of_the_mean_size": 1.6, "mean_absolute_difference_in_changes_between_members_as_percent_of_their_mean_size": 166.7}, "rev-vdW-DF2 against r²SCAN+rVV10": {"on_each_member's_sign": {"agree": 2, "disagree": 0}, "on_each_pair's_order": {"agree": 0, "disagree": 0, "too_close_to_tell": 1}, "mean_difference": -0.645, "mean_absolute_difference_as_percent_of_the_mean_size": 19.0, "mean_absolute_difference_in_changes_between_members_as_percent_of_their_mean_size": 100.0}, "ωB97M-V against r²SCAN+rVV10": {"on_each_member's_sign": {"agree": 2, "disagree": 0}, "on_each_pair's_order": {"agree": 0, "disagree": 0, "too_close_to_tell": 1}, "mean_difference": 0.055, "mean_absolute_difference_as_percent_of_the_mean_size": 1.6, "mean_absolute_difference_in_changes_between_members_as_percent_of_their_mean_size": 33.3}, "RPBE against r²SCAN+rVV10": {"on_each_member's_sign": {"agree": 2, "disagree": 0}, "on_each_pair's_order": {"agree": 0, "disagree": 0, "too_close_to_tell": 1}, "mean_difference": -2.12, "mean_absolute_difference_as_percent_of_the_mean_size": 62.4, "mean_absolute_difference_in_changes_between_members_as_percent_of_their_mean_size": 133.3}}}, {"quantity": "the energy of the whole removal from this site, in eV", "methods_and_checks": ["A model of a step in thermal atomic layer etching. Materials and reagents are varied systematically, so this pair needn't be a known or workable etch. Each value is the energy of its equation's right side less the left, so a large positive one is a very unfavourable step. What isn't in square brackets is a gas. Each gas is the one written molecule, though some would condense or form dimers, as those of Al and Ga do strongly. Plane-wave PAW DFT, with no zero-point terms. Learned potentials proposed the structures, r²SCAN+rVV10 converged them, and any other method is a single point on those. RPBE has no dispersion term, so can put a state that dispersion binds, as it does a large adsorbed molecule, far too high. This sort missed our check against the temperatures at which chlorosilanes and TiCl₄ begin to etch fluoride powders, which tests only an order. Over 17 cases, the energy of an atom's whole removal from one flat face in r²SCAN+rVV10 put 28 of 38 like pairs (74%) in the measured order, where the mark was 75% and chance gives 50%. Those cases rest on seven slabs, and no other ligand or sort of surface was tested. With two or more ligands on the atom, one search alone can miss a far lower form. "], "members": [{"member": "1", "note": "[surface] + HBr → [vacancy] + NiClBr + HCl.", "r²SCAN+rVV10": 3.27, "HSE06-D3(BJ)": 3.15, "rev-vdW-DF2": 2.59, "RPBE": 1.22, "ωB97M-V": 3.33}, {"member": "2", "note": "[surface] + 2 HBr → [vacancy] + NiBr₂ + 2 HCl.", "r²SCAN+rVV10": 3.11, "HSE06-D3(BJ)": 2.98, "rev-vdW-DF2": 2.43, "RPBE": 1.05, "ωB97M-V": 3.18}], "agreement": {"margin": 0.03, "all methods but RPBE": {"on_each_member's_sign": {"agree": 2, "disagree": 0}, "on_each_pair's_order": {"agree": 1, "disagree": 0}}, "all methods": {"on_each_member's_sign": {"agree": 2, "disagree": 0}, "on_each_pair's_order": {"agree": 1, "disagree": 0}}, "HSE06-D3(BJ) against r²SCAN+rVV10": {"on_each_member's_sign": {"agree": 2, "disagree": 0}, "on_each_pair's_order": {"agree": 1, "disagree": 0}, "mean_difference": -0.125, "mean_absolute_difference_as_percent_of_the_mean_size": 3.9, "mean_absolute_difference_in_changes_between_members_as_percent_of_their_mean_size": 6.2}, "rev-vdW-DF2 against r²SCAN+rVV10": {"on_each_member's_sign": {"agree": 2, "disagree": 0}, "on_each_pair's_order": {"agree": 1, "disagree": 0}, "mean_difference": -0.68, "mean_absolute_difference_as_percent_of_the_mean_size": 21.3, "mean_absolute_difference_in_changes_between_members_as_percent_of_their_mean_size": 0.0}, "ωB97M-V against r²SCAN+rVV10": {"on_each_member's_sign": {"agree": 2, "disagree": 0}, "on_each_pair's_order": {"agree": 1, "disagree": 0}, "mean_difference": 0.065, "mean_absolute_difference_as_percent_of_the_mean_size": 2.0, "mean_absolute_difference_in_changes_between_members_as_percent_of_their_mean_size": 6.3}, "RPBE against r²SCAN+rVV10": {"on_each_member's_sign": {"agree": 2, "disagree": 0}, "on_each_pair's_order": {"agree": 1, "disagree": 0}, "mean_difference": -2.05, "mean_absolute_difference_as_percent_of_the_mean_size": 64.4, "mean_absolute_difference_in_changes_between_members_as_percent_of_their_mean_size": 6.2}}}, {"quantity": "the energy of the whole removal from the bulk crystal, in eV", "methods_and_checks": ["A model of a step in thermal atomic layer etching. Materials and reagents are varied systematically, so this pair needn't be a known or workable etch. Each value is the energy of its equation's right side less the left, so a large positive one is a very unfavourable step. What isn't in square brackets is a gas. Each gas is the one written molecule, though some would condense or form dimers, as those of Al and Ga do strongly. Plane-wave PAW DFT, with no zero-point terms. Learned potentials proposed the structures, r²SCAN+rVV10 converged them, and any other method is a single point on those. RPBE has no dispersion term, so can put a state that dispersion binds, as it does a large adsorbed molecule, far too high. This sort missed our check against the temperatures at which chlorosilanes and TiCl₄ begin to etch fluoride powders, which tests only an order. Over 17 cases, the energy of an atom's whole removal from one flat face in r²SCAN+rVV10 put 28 of 38 like pairs (74%) in the measured order, where the mark was 75% and chance gives 50%. Those cases rest on seven slabs, and no other ligand or sort of surface was tested. With two or more ligands on the atom, one search alone can miss a far lower form. "], "members": [{"member": "1", "note": "[Ni's share of the crystal] + HBr → NiClBr + HCl.", "r²SCAN+rVV10": 2.46, "HSE06-D3(BJ)": 2.41, "rev-vdW-DF2": 1.87, "RPBE": 0.72, "ωB97M-V": 2.48}, {"member": "2", "note": "[Ni's share of the crystal] + 2 HBr → NiBr₂ + 2 HCl.", "r²SCAN+rVV10": 2.3, "HSE06-D3(BJ)": 2.24, "rev-vdW-DF2": 1.71, "RPBE": 0.55, "ωB97M-V": 2.34}], "agreement": {"margin": 0.03, "all methods but RPBE": {"on_each_member's_sign": {"agree": 2, "disagree": 0}, "on_each_pair's_order": {"agree": 1, "disagree": 0}}, "all methods": {"on_each_member's_sign": {"agree": 2, "disagree": 0}, "on_each_pair's_order": {"agree": 1, "disagree": 0}}, "HSE06-D3(BJ) against r²SCAN+rVV10": {"on_each_member's_sign": {"agree": 2, "disagree": 0}, "on_each_pair's_order": {"agree": 1, "disagree": 0}, "mean_difference": -0.055, "mean_absolute_difference_as_percent_of_the_mean_size": 2.3, "mean_absolute_difference_in_changes_between_members_as_percent_of_their_mean_size": 6.2}, "rev-vdW-DF2 against r²SCAN+rVV10": {"on_each_member's_sign": {"agree": 2, "disagree": 0}, "on_each_pair's_order": {"agree": 1, "disagree": 0}, "mean_difference": -0.59, "mean_absolute_difference_as_percent_of_the_mean_size": 24.8, "mean_absolute_difference_in_changes_between_members_as_percent_of_their_mean_size": 0.0}, "ωB97M-V against r²SCAN+rVV10": {"on_each_member's_sign": {"agree": 2, "disagree": 0}, "on_each_pair's_order": {"agree": 1, "disagree": 0}, "mean_difference": 0.03, "mean_absolute_difference_as_percent_of_the_mean_size": 1.3, "mean_absolute_difference_in_changes_between_members_as_percent_of_their_mean_size": 12.5}, "RPBE against r²SCAN+rVV10": {"on_each_member's_sign": {"agree": 2, "disagree": 0}, "on_each_pair's_order": {"agree": 1, "disagree": 0}, "mean_difference": -1.74, "mean_absolute_difference_as_percent_of_the_mean_size": 73.3, "mean_absolute_difference_in_changes_between_members_as_percent_of_their_mean_size": 6.2}}}]}